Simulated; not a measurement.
{"formula": "HgAlTeBr", "space_group": "P3m1", "property": "effective masses", "method": {"name": "r²SCAN+rVV10 without spin–orbit coupling or phonons, as the bare bands' conductivity masses, averaged over each edge's carriers at 300 K", "program": "The DFT code and BoltzTraP2 26.3.1", "known_error": "In our tests against HSE06 with spin–orbit coupling, r²SCAN's mean masses were 8% off for the electrons of 12 semiconductors and 13% off for the holes of nine, which were mostly too light."}, "notes": ["A carrier's mass is the harmonic mean over directions.", "The distance to the next band is the least at one k-point, among the states within 0.1 eV of the edge.", "The remaining notes are on the crystal's structure and ground state.", "The gap in r²SCAN+rVV10 is typically 20 to 30% too narrow, by our tests."], "structure": {"cell": {"a": 4.054, "c": 9.427}, "sites": [["Hg", "1a", 0, 0, 0], ["Al", "1b", "1/3", "2/3", 0.4596], ["Te", "1c", "2/3", "1/3", 0.3284], ["Br", "1b", "1/3", "2/3", 0.6984]], "relaxed_in": "r²SCAN+rVV10", "starting_structure": "a calculated one from the Alexandria database"}, "values": {"electron_mass_mₑ": 0.34, "electron_masses_by_direction_mₑ": {"in the ab plane": 0.26, "along c": 0.78}, "electron_density_of_states_mass_mₑ": 1.3, "effective_density_of_conduction_states_at_300_K_per_cm3": 3.5e+19, "conduction_bottom_at": "M", "distance_to_the_next_conduction_band_eV": 0.12, "hole_mass_mₑ": 1.1, "hole_masses_by_direction_mₑ": {"in the ab plane": 1.2, "along c": 1.1}, "hole_density_of_states_mass_mₑ": 1.6, "effective_density_of_valence_states_at_300_K_per_cm3": 5.2e+19, "valence_top_at": "H", "distance_to_the_next_valence_band_eV": 1.07}, "ground_state": {"method": "r²SCAN+rVV10", "program": "dft", "energy_above_hull_meV_per_atom": 84, "magnetic_order": "none"}, "notes_on_the_results": {"notes": ["The remaining notes are on the crystal's structure and ground state.", "The crystal's relaxation began in space group Cm with 4 atoms in the primitive cell, and ended within 0.03 Å of the higher symmetry of space group P3m1."]}, "run_times": {"this_property": ["r²SCAN+rVV10 single point with band energies, 2 runs (4 atoms, 72 k-points): 27 s (bands at 105 k-points) and 36 s (bands at 268 k-points) on 4 vCPUs (Intel Xeon).", "r²SCAN+rVV10 single point with band energies, 3 runs (4 atoms, 72 k-points): from 8 s to 20 s (both of those: bands at 320 k-points) on 16 vCPUs, summing to 46 s.", "BoltzTraP2, band interpolation and Boltzmann transport (4 atoms, 4 bands, 621 irreducible k-points): 7 s on 4 vCPUs (AMD EPYC).", "Together these used 17 vCPU-minutes."]}}